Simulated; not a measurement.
{"formula": "CdZnTe2", "space_group": "P3m1", "property": "spin–orbit splittings at the band edges", "method": {"name": "r²SCAN with spin–orbit coupling", "program": "dft", "known_error": "In our tests on 11 semiconductors with no atom heavier than tellurium, r²SCAN's split-off energies were typically 5% under the measured ones (in Carrier and Wei, arXiv:cond-mat/0403409), while its gaps are usually too narrow, and its spin splittings have had only one test against measurement (Sakano et al., arXiv:1205.3005)."}, "notes": ["The bands, and so the gap, were made self-consistent with spin–orbit coupling, with no atom moved.", "The remaining notes are on the crystal's structure and ground state.", "The gap in r²SCAN+rVV10 is typically 20 to 30% too narrow, by our tests.", "With spin–orbit coupling a gap in r²SCAN+rVV10 is usually too narrow, so it needn't be nearer the real one than the gap without."], "structure": {"cell": {"a": 4.434, "c": 7.355}, "sites": [["Cd", "1a", 0, 0, 0], ["Zn", "1b", "1/3", "2/3", 0.4924], ["Te", "1a", 0, 0, 0.3819], ["Te", "1b", "1/3", "2/3", 0.8508]], "relaxed_in": "r²SCAN+rVV10", "starting_structure": "a calculated one from the Alexandria database"}, "values": {"r²SCAN_gap_without_the_coupling_eV": 1.28, "r²SCAN_gap_with_the_coupling_eV": 1.01, "valence_top_at": "Γ", "conduction_bottom_at": "Γ", "valence_split_off_energy_eV": 0.82, "valence_spin_splitting_meV": 0, "valence_spin_splitting_coefficient_α_eV_Å": "under 0.05", "conduction_spin_splitting_meV": 0, "conduction_spin_splitting_coefficient_α_eV_Å": 0.1}, "ground_state": {"method": "r²SCAN+rVV10", "program": "dft", "energy_above_hull_meV_per_atom": 25, "magnetic_order": "none"}, "notes_on_the_results": {"notes": ["Without the coupling, the valence edge at Γ has three levels within 258 meV. With it, the second pair of levels there lies 174 meV lower than the first, and the third 941 meV lower. That fits one threefold level which the crystal field has split, with a split-off energy of 825 meV, though the levels' orbitals weren't examined.", "Without the coupling, the conduction edge isn't a threefold level that lies clear of the other bands, so it gets no split-off energy.", "Spins at the valence edge: the band's two branches lie within 1 meV of each other. Near Γ they have no splitting that is linear in k, or one with a coefficient under 0.05 eV Å.", "Spins at the conduction edge: the band's two branches lie within 1 meV of each other. Near Γ they part by 2αk, with a linear coefficient α of 0.10 eV Å across [0 0 1] and next to nothing along it. The spins circle round the point at right angles to k, in Rashba's pattern. Their component along any one axis makes up at most 50% of their squared length, with each direction of k weighted by its splitting squared. By the same measure, Rashba's pattern makes up 100%.", "The remaining notes are on the crystal's structure and ground state.", "Another structure of this formula, one from the Materials Project in space group I-42d, lies 22 meV per atom below the crystal."]}, "run_times": {"this_property": ["r²SCAN single point, 2 runs (4 atoms): 3 s (75 k-points) and 6 s (375 k-points) on 4 vCPUs (AMD EPYC).", "r²SCAN single point with band energies, 2 runs (4 atoms, 75 k-points): 4 s (bands at 7 k-points) and 7 s (bands at 68 k-points) on 4 vCPUs (AMD EPYC).", "r²SCAN+SOC single point with band energies (4 atoms, 75 k-points, with a search for the band edges over many further k-points): 10 s on 16 vCPUs (AMD EPYC).", "Together these used 4.0 vCPU-minutes."]}}